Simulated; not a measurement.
{"formula": "ZrP2O7", "space_group": "Pa-3", "property": "shifts of the vibrations at Γ with pressure", "method": {"name": "harmonic modes at Γ, from force constants by perturbation theory in r²SCAN, in cells with 2% less and more volume, with the shape and atoms relaxed", "program": "The DFT code, with our own scripts for the modes and their slopes", "known_error": "In our tests on 14 insulators without moments, half of 62 measured slopes, all under 10 cm⁻¹ per GPa, were met within 0.4, and nine in ten within 1.1."}, "notes": ["A Grüneisen parameter is −d ln ν/d ln V, and a slope is that times the frequency over the bulk modulus, both at zero pressure and 0 K.", "A line whose frequency is imaginary or zero is given no shift.", "Under 50 cm⁻¹ neither a Grüneisen parameter nor a slope counts as a value, since a small error in the forces can change them much.", "In our tests, two codes' Grüneisen parameters differed by up to 0.15 for lines above 170 cm⁻¹, and mostly by up to 0.4 for those from 90 to 150, and none under 90 was compared. For a line near 90 cm⁻¹ that pressure softens fast, they were −5.9 and −4.4.", "Polar modes are taken at their transverse frequencies.", "An imaginary frequency means that in r²SCAN the crystal would distort along that vibration.", "A negative frequency is an imaginary one.", "The remaining notes are on the crystal's structure and ground state.", "A real form can lie above another if it is made at high pressure or temperature. DFT can also misrank two forms, as r²SCAN puts rutile above anatase, and hcp Co above bcc.", "The gap in r²SCAN is typically 20 to 30% too narrow, by our tests."], "caution": "Some of these results are doubtful; see the notes after them.", "structure": {"cell": {"a": 8.469}, "sites": [["Zr", "4a", 0, 0, 0], ["P", "8c", 0.3928, 0.3928, 0.3928], ["O", "4b", 0.5, 0.5, 0.5], ["O", "24d", 0.0572, 0.7241, 0.4217]], "relaxed_in": "r²SCAN", "starting_structure": "a calculated one from the Materials Project"}, "values": {"highest_mode_slope_cm-1_per_GPa": null, "highest_mode_gruneisen_parameter": null, "least_gruneisen_parameter_of_modes_from_50_cm-1": null, "modes": [{"frequency_cm-1": -47, "symmetry": "Eu", "allowed_in": "neither Raman nor infrared", "gruneisen_parameter": null, "slope_cm-1_per_GPa": null, "kinetic_energy_and_motion": "O 84%; bends P₂O₇ groups"}, {"frequency_cm-1": -35, "symmetry": "Tu", "allowed_in": "infrared", "gruneisen_parameter": null, "slope_cm-1_per_GPa": null, "kinetic_energy_and_motion": "O 87%; bends P₂O₇ groups"}, {"frequency_cm-1": 30, "symmetry": "Tu", "allowed_in": "infrared", "gruneisen_parameter": null, "slope_cm-1_per_GPa": null, "kinetic_energy_and_motion": "O 92%; bends P₂O₇ groups"}, {"frequency_cm-1": 67, "symmetry": "Au", "allowed_in": "neither Raman nor infrared", "gruneisen_parameter": null, "slope_cm-1_per_GPa": null, "kinetic_energy_and_motion": "O 56%, P 24%, Zr 20%; shifts P₂O₇ groups"}, {"frequency_cm-1": 94, "symmetry": "Tu", "allowed_in": "infrared", "gruneisen_parameter": null, "slope_cm-1_per_GPa": null, "kinetic_energy_and_motion": "O 58%, Zr 24%, P 18%"}, {"frequency_cm-1": 96, "symmetry": "Tg", "allowed_in": "Raman", "gruneisen_parameter": null, "slope_cm-1_per_GPa": null, "kinetic_energy_and_motion": "O 99%; turns P₂O₇ groups"}, {"frequency_cm-1": 123, "symmetry": "Eu", "allowed_in": "neither Raman nor infrared", "gruneisen_parameter": null, "slope_cm-1_per_GPa": null, "kinetic_energy_and_motion": "O 46%, Zr 36%, P 18%"}, {"frequency_cm-1": 125, "symmetry": "Au", "allowed_in": "neither Raman nor infrared", "gruneisen_parameter": null, "slope_cm-1_per_GPa": null, "kinetic_energy_and_motion": "O 83%; bends P₂O₇ groups"}, {"frequency_cm-1": 151, "symmetry": "Tu", "allowed_in": "infrared", "gruneisen_parameter": null, "slope_cm-1_per_GPa": null, "kinetic_energy_and_motion": "O 50%, Zr 27%, P 23%"}, {"frequency_cm-1": 172, "symmetry": "Tu", "allowed_in": "infrared", "gruneisen_parameter": null, "slope_cm-1_per_GPa": null, "kinetic_energy_and_motion": "O 80%; bends P₂O₇ groups"}, {"frequency_cm-1": 194, "symmetry": "Tg", "allowed_in": "Raman", "gruneisen_parameter": null, "slope_cm-1_per_GPa": null, "kinetic_energy_and_motion": "O 91%; turns P₂O₇ groups"}, {"frequency_cm-1": 208, "symmetry": "Ag", "allowed_in": "Raman", "gruneisen_parameter": null, "slope_cm-1_per_GPa": null, "kinetic_energy_and_motion": "O 99%; turns P₂O₇ groups"}, {"frequency_cm-1": 239, "symmetry": "Eg", "allowed_in": "Raman", "gruneisen_parameter": null, "slope_cm-1_per_GPa": null, "kinetic_energy_and_motion": "O 85%; turns P₂O₇ groups"}, {"frequency_cm-1": 244, "symmetry": "Tg", "allowed_in": "Raman", "gruneisen_parameter": null, "slope_cm-1_per_GPa": null, "kinetic_energy_and_motion": "O 89%; turns P₂O₇ groups"}, {"frequency_cm-1": 246, "symmetry": "Tu", "allowed_in": "infrared", "gruneisen_parameter": null, "slope_cm-1_per_GPa": null, "kinetic_energy_and_motion": "Zr 69%, O 30%"}, {"frequency_cm-1": 262, "symmetry": "Eu", "allowed_in": "neither Raman nor infrared", "gruneisen_parameter": null, "slope_cm-1_per_GPa": null, "kinetic_energy_and_motion": "O 52%, Zr 44%"}, {"frequency_cm-1": 265, "symmetry": "Tu", "allowed_in": "infrared", "gruneisen_parameter": null, "slope_cm-1_per_GPa": null, "kinetic_energy_and_motion": "O 53%, Zr 43%"}, {"frequency_cm-1": 275, "symmetry": "Tu", "allowed_in": "infrared", "gruneisen_parameter": null, "slope_cm-1_per_GPa": null, "kinetic_energy_and_motion": "Zr 51%, O 44%"}, {"frequency_cm-1": 277, "symmetry": "Au", "allowed_in": "neither Raman nor infrared", "gruneisen_parameter": null, "slope_cm-1_per_GPa": null, "kinetic_energy_and_motion": "Zr 67%, O 33%"}, {"frequency_cm-1": 299, "symmetry": "Tg", "allowed_in": "Raman", "gruneisen_parameter": null, "slope_cm-1_per_GPa": null, "kinetic_energy_and_motion": "O 91%; bends P₂O₇ groups"}, {"frequency_cm-1": 303, "symmetry": "Ag", "allowed_in": "Raman", "gruneisen_parameter": null, "slope_cm-1_per_GPa": null, "kinetic_energy_and_motion": "O 90%; bends P₂O₇ groups"}, {"frequency_cm-1": 312, "symmetry": "Eg", "allowed_in": "Raman", "gruneisen_parameter": null, "slope_cm-1_per_GPa": null, "kinetic_energy_and_motion": "O 97%; bends P₂O₇ groups"}, {"frequency_cm-1": 354, "symmetry": "Tg", "allowed_in": "Raman", "gruneisen_parameter": null, "slope_cm-1_per_GPa": null, "kinetic_energy_and_motion": "O 87%; bends P₂O₇ groups"}, {"frequency_cm-1": 361, "symmetry": "Tg", "allowed_in": "Raman", "gruneisen_parameter": null, "slope_cm-1_per_GPa": null, "kinetic_energy_and_motion": "O 90%; bends P₂O₇ groups"}, {"frequency_cm-1": 377, "symmetry": "Tu", "allowed_in": "infrared", "gruneisen_parameter": null, "slope_cm-1_per_GPa": null, "kinetic_energy_and_motion": "O 100%; bends P₂O₇ groups"}, {"frequency_cm-1": 386, "symmetry": "Tu", "allowed_in": "infrared", "gruneisen_parameter": null, "slope_cm-1_per_GPa": null, "kinetic_energy_and_motion": "O 99%; bends P₂O₇ groups"}, {"frequency_cm-1": 391, "symmetry": "Eu", "allowed_in": "neither Raman nor infrared", "gruneisen_parameter": null, "slope_cm-1_per_GPa": null, "kinetic_energy_and_motion": "O 99%; bends P₂O₇ groups"}, {"frequency_cm-1": 520, "symmetry": "Au", "allowed_in": "neither Raman nor infrared", "gruneisen_parameter": null, "slope_cm-1_per_GPa": null, "kinetic_energy_and_motion": "O 47%, P 47%; bends P₂O₇ groups"}, {"frequency_cm-1": 530, "symmetry": "Tu", "allowed_in": "infrared", "gruneisen_parameter": null, "slope_cm-1_per_GPa": null, "kinetic_energy_and_motion": "O 48%, P 45%; bends P₂O₇ groups"}, {"frequency_cm-1": 551, "symmetry": "Eg", "allowed_in": "Raman", "gruneisen_parameter": null, "slope_cm-1_per_GPa": null, "kinetic_energy_and_motion": "O 55%, P 45%; bends P₂O₇ groups"}, {"frequency_cm-1": 557, "symmetry": "Tg", "allowed_in": "Raman", "gruneisen_parameter": null, "slope_cm-1_per_GPa": null, "kinetic_energy_and_motion": "O 58%, P 42%; bends P₂O₇ groups"}, {"frequency_cm-1": 560, "symmetry": "Tg", "allowed_in": "Raman", "gruneisen_parameter": null, "slope_cm-1_per_GPa": null, "kinetic_energy_and_motion": "O 53%, P 47%; bends P₂O₇ groups"}, {"frequency_cm-1": 573, "symmetry": "Tu", "allowed_in": "infrared", "gruneisen_parameter": null, "slope_cm-1_per_GPa": null, "kinetic_energy_and_motion": "O 58%, P 35%; bends P₂O₇ groups"}, {"frequency_cm-1": 582, "symmetry": "Eu", "allowed_in": "neither Raman nor infrared", "gruneisen_parameter": null, "slope_cm-1_per_GPa": null, "kinetic_energy_and_motion": "O 60%, P 32%; bends P₂O₇ groups"}, {"frequency_cm-1": 596, "symmetry": "Tu", "allowed_in": "infrared", "gruneisen_parameter": null, "slope_cm-1_per_GPa": null, "kinetic_energy_and_motion": "O 62%, P 29%; bends P₂O₇ groups"}, {"frequency_cm-1": 715, "symmetry": "Ag", "allowed_in": "Raman", "gruneisen_parameter": null, "slope_cm-1_per_GPa": null, "kinetic_energy_and_motion": "P 77%, O 23%; stretches P–O symmetrically"}, {"frequency_cm-1": 723, "symmetry": "Tg", "allowed_in": "Raman", "gruneisen_parameter": null, "slope_cm-1_per_GPa": null, "kinetic_energy_and_motion": "P 74%, O 26%; stretches P–O symmetrically"}, {"frequency_cm-1": 991, "symmetry": "Tu", "allowed_in": "infrared", "gruneisen_parameter": null, "slope_cm-1_per_GPa": null, "kinetic_energy_and_motion": "O 86%; stretches P–O"}, {"frequency_cm-1": 994, "symmetry": "Au", "allowed_in": "neither Raman nor infrared", "gruneisen_parameter": null, "slope_cm-1_per_GPa": null, "kinetic_energy_and_motion": "O 86%; stretches P–O"}, {"frequency_cm-1": 1089, "symmetry": "Eg", "allowed_in": "Raman", "gruneisen_parameter": null, "slope_cm-1_per_GPa": null, "kinetic_energy_and_motion": "O 63%, P 37%; stretches P–O antisymmetrically"}, {"frequency_cm-1": 1092, "symmetry": "Tg", "allowed_in": "Raman", "gruneisen_parameter": null, "slope_cm-1_per_GPa": null, "kinetic_energy_and_motion": "O 62%, P 38%; stretches P–O antisymmetrically"}, {"frequency_cm-1": 1092, "symmetry": "Tu", "allowed_in": "infrared", "gruneisen_parameter": null, "slope_cm-1_per_GPa": null, "kinetic_energy_and_motion": "O 60%, P 40%; stretches P–O antisymmetrically"}, {"frequency_cm-1": 1095, "symmetry": "Eu", "allowed_in": "neither Raman nor infrared", "gruneisen_parameter": null, "slope_cm-1_per_GPa": null, "kinetic_energy_and_motion": "O 59%, P 41%; stretches P–O antisymmetrically"}, {"frequency_cm-1": 1100, "symmetry": "Tu", "allowed_in": "infrared", "gruneisen_parameter": null, "slope_cm-1_per_GPa": null, "kinetic_energy_and_motion": "O 59%, P 41%; stretches P–O antisymmetrically"}, {"frequency_cm-1": 1143, "symmetry": "Tg", "allowed_in": "Raman", "gruneisen_parameter": null, "slope_cm-1_per_GPa": null, "kinetic_energy_and_motion": "O 87%; stretches P–O symmetrically"}, {"frequency_cm-1": 1172, "symmetry": "Ag", "allowed_in": "Raman", "gruneisen_parameter": null, "slope_cm-1_per_GPa": null, "kinetic_energy_and_motion": "O 89%; stretches P–O symmetrically"}, {"frequency_cm-1": 1174, "symmetry": "Au", "allowed_in": "neither Raman nor infrared", "gruneisen_parameter": null, "slope_cm-1_per_GPa": null, "kinetic_energy_and_motion": "O 96%; stretches P–O antisymmetrically"}, {"frequency_cm-1": 1180, "symmetry": "Tu", "allowed_in": "infrared", "gruneisen_parameter": null, "slope_cm-1_per_GPa": null, "kinetic_energy_and_motion": "O 95%; stretches P–O antisymmetrically"}, {"frequency_cm-1": 1282, "symmetry": "Tg", "allowed_in": "Raman", "gruneisen_parameter": null, "slope_cm-1_per_GPa": null, "kinetic_energy_and_motion": "O 66%, P 34%; stretches P–O antisymmetrically"}], "bulk_modulus_GPa": 138}, "measured": ["Measured: bulk modulus 39 GPa.", "Measured: bulk modulus 60 GPa (ceramic, about 96% dense, pressureless sintered)."], "ground_state": {"method": "r²SCAN", "program": "dft", "energy_above_hull_meV_per_atom": 18, "magnetic_order": "none"}, "notes_on_the_results": {"notes": ["The line at 30 cm⁻¹ would turn imaginary within the range of volume, so its slope holds only close to the relaxed crystal.", "No shift counts as a value, since the structure is unstable as calculated.", "Its harmonic spectrum, by frozen waves, has a mode of 83i cm⁻¹ at R, so the crystal may distort at 0 K, and all of this is for the undistorted structure.", "The remaining notes are on the crystal's structure and ground state.", "The crystal lies 18 meV per atom above another structure of this formula, one built by analogy with a form of HfP₂O₇, in space group P2_1/c."]}, "run_times": {"this_property": ["r²SCAN relaxation in a fixed cell, 3 runs (40 atoms, 5×5×5 k-mesh): from 13 s (2 steps) to 23 s (5 steps) on 16 vCPUs (AMD EPYC), summing to 56 s.", "r²SCAN DFPT Γ-point phonons with their ground state, 3 runs (40 atoms, 3×3×3 k-mesh): 60 to 65 s each on 16 vCPUs (AMD EPYC), summing to 3.1 min.", "Together these used 65 vCPU-minutes."]}}